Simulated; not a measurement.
{"material": "amorphous SiO₂/largely crystalline HfO₂ with an oxide layer of 50% Ba and 50% Li", "family": "dipole layers between amorphous silica and largely crystalline hafnia", "design": {"dopant": "Li", "codopant": "Ba", "share": 50}, "added_cations_1e14_per_cm2": {"Ba": 3.63, "Li": 3.63}, "method": "Learned potentials made this structure. NEP89 quenched the two films, and PET-MAD relaxed them, and then, with every mass set to 25 u, melted the middle of the stack at 5000 K, held it at 3200 K for 4.5 ps, cooled it to 1400 K in 9 ps and then to 100 K, and relaxed it. r²SCAN at 500 eV (PAW, Γ point, dipole correction) then relaxed it for up to 12 steps, towards 0.12 eV/Å. Atoms tagged 0 stayed where the potentials put them, and those tagged 2 moved as one body. The undoped stacks' and crystalline oxides' values were calculated beforehand in the DFT code, with the same PAW files. A threshold shift is the vacuum step of a blank, which is the same stack with a layer of HfO₂, less this stack's.", "check_against_measurements": "This method missed its check: for six elements, differences between mean shifts were 0.32 V off, where 0.25 was allowed and predicting no change gives 0.44. That supports a large change's direction, and not its size. The other quantities are unchecked. No measured shift was compared for Ba. No measured shift was compared for Li.", "limits": "There is no silicon channel, gate metal or fixed charge, and the layer was put at the interface by hand. The potentials have no explicit long-range electrostatics. PET-MAD's energies favour large dipoles more than r²SCAN's do, so it probably exaggerates differences between layers. The slab's free faces can set its gap. The melt's height is fixed by an assumed volume for each oxide, which the added thickness mostly repeats.", "note": "This is one small glass. Its step scatters from glass to glass by 0.6 to 1.2 V, depending on the layer, so only the mean of many is a prediction. A state's shares are as the DFT code divides it among the atoms, and another division would give other shares.", "zero_of_the_shifts": "The blank only adds HfO₂ to HfO₂, which should shift nothing, yet its vacuum step lies 0.26 ± 0.05 V from that of the stack with no layer, for an unknown cause. So the zero of these shifts is unsure by about that much, and those from the blank were mostly more negative than the measured ones.", "threshold_shift_of_all_cells_V": {"mean": -1.158, "standard_error": 0.077, "cells": 126, "mean_from_the_stack_with_no_layer": -0.893}, "r2SCAN": {"vacuum_step_hafnia_less_silica_eV": 0.322, "slab_gap_eV": 3.827, "highest_filled_state_shares": {"O": 0.95, "Si": 0.0, "Hf": 0.05, "Li": 0.0, "Ba": 0.0}, "lowest_empty_state_shares": {"O": 0.7, "Si": 0.22, "Hf": 0.04, "Li": 0.0, "Ba": 0.03}, "threshold_shift_V": -1.704, "largest_force_left_eV_per_angstrom": 0.079, "dopants": {"Ba": {"effective_coordination_number": 5.85, "oxygen_bond_angstrom": 2.745, "share_of_its_oxygens_on_Si": 0.4, "share_of_its_oxygens_on_Hf": 0.75}, "Li": {"effective_coordination_number": 3.56, "oxygen_bond_angstrom": 1.992, "share_of_its_oxygens_on_Si": 0.36, "share_of_its_oxygens_on_Hf": 0.86}}, "Si_O_Si_bridges": 42, "oxygens_on_one_Si": 12, "O_O_bonds": 0}, "structure_from_the_learned_potentials": {"cell_angstrom": [10.5, 10.5, 29.0], "elements": "O O O O O O O O Si O Si O O O Si O Si O O Si O Si O O Si Si Si O O O Si O O O Si O Si O O O Si O O O O O O O O Si Si Si Si O Si O O O O Si O O Si O Si O Si O O O Si Si Hf O O Hf Hf O O O O Hf O O O O O Hf O Hf O O O O Hf O O Hf O Hf O Hf O O O O O O Hf O O O O Hf Hf Hf O Hf O O Hf O O O Hf O Hf O O O Hf Hf O O Hf O Hf O O O Hf O Hf O Li Li Li O O Li Ba Ba O O O O Ba Ba", "tags": "00101010110110110010100000011110010101010110100010100010111100111010101121212222121221211112112121121212221122221211212211212212212211211112121111111111111111", "positions_angstrom": [[5.346, 7.885, 5.746], [6.791, 5.822, 6.147], [6.659, 8.701, 9.738], [0.037, 2.566, 6.962], [6.649, 4.057, 12.748], [3.437, 4.273, 8.381], [0.028, 3.414, 12.049], [1.665, 0.792, 5.994], [3.847, 8.732, 11.599], [6.156, 0.705, 10.455], [1.586, 2.216, 6.756], [1.761, 3.172, 10.307], [0.03, 8.665, 11.01], [2.336, 8.826, 7.493], [7.202, 10.267, 9.627], [9.0, 5.306, 12.36], [7.77, 0.373, 6.595], [4.191, 5.452, 6.123], [4.94, 1.682, 12.572], [1.474, 7.513, 7.969], [2.141, 2.024, 12.707], [8.383, 5.905, 6.416], [7.542, 0.557, 8.19], [5.347, 9.317, 7.943], [9.937, 8.491, 6.206], [5.214, 8.133, 9.057], [2.143, 9.734, 6.131], [0.891, 6.04, 11.719], [4.856, 8.458, 12.812], [4.183, 7.926, 10.235], [9.9, 10.102, 11.409], [5.153, 6.782, 8.142], [8.458, 3.424, 8.282], [8.392, 2.269, 18.13], [2.932, 2.97, 9.196], [3.761, 10.304, 11.209], [5.375, 6.476, 6.545], [9.544, 10.095, 13.023], [8.534, 5.994, 8.041], [2.372, 8.174, 11.99], [9.028, 3.075, 6.784], [6.458, 8.068, 14.854], [9.976, 4.877, 9.859], [8.937, 9.77, 6.296], [7.425, 5.02, 10.339], [9.098, 7.178, 5.67], [3.725, 9.862, 5.69], [1.899, 6.135, 7.189], [8.539, 10.33, 10.571], [8.52, 4.809, 9.152], [5.744, 7.276, 13.609], [2.922, 4.879, 6.95], [5.168, 9.394, 6.314], [10.449, 7.977, 7.661], [9.887, 8.966, 14.229], [0.84, 8.941, 5.427], [6.767, 6.729, 12.399], [0.338, 0.901, 11.1], [8.903, 9.044, 15.506], [4.188, 3.127, 16.814], [6.382, 10.398, 5.881], [2.355, 1.893, 8.143], [1.192, 7.539, 11.074], [4.133, 2.278, 10.054], [4.715, 1.15, 11.093], [8.192, 1.866, 6.087], [1.118, 2.274, 11.551], [2.261, 3.598, 6.158], [1.635, 7.25, 9.549], [8.988, 4.465, 5.932], [10.283, 4.882, 11.419], [7.342, 5.264, 11.991], [3.975, 2.522, 23.148], [1.303, 7.926, 19.792], [2.686, 4.275, 23.518], [7.619, 9.585, 19.382], [1.309, 4.274, 22.048], [0.187, 9.524, 21.751], [7.967, 6.017, 21.557], [7.962, 9.519, 21.556], [6.068, 7.319, 17.291], [3.972, 9.522, 23.148], [10.037, 6.647, 16.225], [5.44, 6.023, 21.75], [5.126, 7.772, 23.569], [10.326, 3.909, 15.327], [2.713, 9.522, 21.565], [7.87, 7.211, 16.289], [6.622, 4.428, 19.906], [8.843, 3.674, 16.749], [1.365, 0.802, 19.926], [7.931, 7.771, 23.509], [9.384, 10.341, 18.939], [5.492, 3.291, 15.875], [1.309, 7.775, 22.049], [9.87, 7.513, 13.55], [2.681, 0.772, 23.519], [1.971, 9.655, 18.825], [7.828, 5.257, 17.444], [3.977, 6.022, 23.146], [9.714, 5.535, 19.381], [6.56, 4.274, 22.043], [1.76, 6.141, 17.464], [10.372, 7.775, 23.573], [5.128, 4.273, 23.57], [2.683, 7.775, 23.521], [1.618, 5.709, 14.844], [0.27, 3.407, 17.751], [9.22, 9.522, 23.14], [2.717, 6.026, 21.564], [0.19, 2.524, 21.752], [5.436, 9.524, 21.753], [3.485, 4.334, 17.619], [9.222, 2.523, 23.141], [5.158, 8.96, 16.623], [1.75, 7.568, 15.774], [5.123, 0.773, 23.572], [6.479, 1.426, 16.834], [7.93, 0.775, 23.505], [10.37, 0.773, 23.569], [9.93, 5.701, 14.393], [6.732, 7.728, 19.943], [7.933, 4.276, 23.518], [2.888, 2.836, 15.783], [6.553, 0.774, 22.04], [7.964, 2.531, 21.557], [0.118, 6.972, 18.409], [0.192, 6.025, 21.756], [10.374, 4.272, 23.571], [6.594, 0.743, 19.935], [1.307, 0.774, 22.047], [9.222, 6.021, 23.143], [7.878, 2.29, 15.627], [8.034, 5.605, 14.967], [6.556, 7.774, 22.039], [3.802, 9.236, 18.211], [1.607, 4.321, 16.501], [8.693, 7.774, 18.221], [6.775, 10.013, 17.57], [2.715, 2.52, 21.566], [7.782, 5.964, 19.396], [5.437, 2.524, 21.752], [10.433, 1.532, 18.695], [3.505, 8.373, 15.603], [7.451, 2.601, 19.754], [4.862, 1.766, 19.775], [6.308, 4.715, 14.8], [0.945, 9.146, 14.699], [1.01, 0.581, 17.433], [9.99, 9.721, 16.995], [2.956, 0.418, 14.461], [3.831, 4.029, 13.168], [4.757, 1.986, 17.862], [4.932, 6.018, 14.13], [5.414, 0.296, 15.591], [1.002, 8.604, 17.365], [7.364, 1.537, 13.245], [4.15, 6.347, 19.19]]}, "structure_after_r2SCAN": {"cell_angstrom": [10.5, 10.5, 29.0], "elements": "O O O O O O O O Si O Si O O O Si O Si O O Si O Si O O Si Si Si O O O Si O O O Si O Si O O O Si O O O O O O O O Si Si Si Si O Si O O O O Si O O Si O Si O Si O O O Si Si Hf O O Hf Hf O O O O Hf O O O O O Hf O Hf O O O O Hf O O Hf O Hf O Hf O O O O O O Hf O O O O Hf Hf Hf O Hf O O Hf O O O Hf O Hf O O O Hf Hf O O Hf O Hf O O O Hf O Hf O Li Li Li O O Li Ba Ba O O O O Ba Ba", "tags": "00101010110110110010100000011110010101010110100010100010111100111010101121212222121221211112112121121212221122221211212211212212212211211112121111111111111111", "positions_angstrom": [[5.346, 7.885, 5.746], [6.791, 5.822, 6.147], [6.668, 8.697, 9.72], [0.037, 2.566, 6.962], [6.657, 4.21, 12.771], [3.437, 4.273, 8.381], [0.005, 3.514, 11.999], [1.665, 0.792, 5.994], [3.843, 8.842, 11.563], [6.149, 0.69, 10.457], [1.586, 2.216, 6.756], [1.802, 3.298, 10.297], [0.136, 8.862, 10.933], [2.336, 8.826, 7.493], [7.198, 10.272, 9.623], [9.001, 5.468, 12.307], [7.77, 0.373, 6.595], [4.191, 5.452, 6.123], [4.919, 1.81, 12.518], [1.474, 7.513, 7.969], [2.127, 2.181, 12.698], [8.383, 5.905, 6.416], [7.542, 0.557, 8.19], [5.347, 9.317, 7.943], [9.937, 8.491, 6.206], [5.214, 8.133, 9.057], [2.143, 9.734, 6.131], [0.816, 6.182, 11.764], [4.936, 8.63, 12.697], [4.158, 7.982, 10.21], [9.962, 10.297, 11.278], [5.153, 6.782, 8.142], [8.458, 3.424, 8.282], [8.515, 2.899, 17.933], [2.932, 2.97, 9.196], [3.713, 10.391, 11.127], [5.375, 6.476, 6.545], [9.619, 10.457, 12.873], [8.534, 5.994, 8.041], [2.415, 8.194, 11.981], [9.028, 3.075, 6.784], [6.692, 8.351, 14.601], [9.987, 4.939, 9.829], [8.937, 9.77, 6.296], [7.421, 5.013, 10.321], [9.098, 7.178, 5.67], [3.725, 9.862, 5.69], [1.899, 6.135, 7.189], [8.58, 10.379, 10.468], [8.52, 4.809, 9.152], [5.852, 7.492, 13.498], [2.922, 4.879, 6.95], [5.168, 9.394, 6.314], [10.449, 7.977, 7.661], [9.961, 9.35, 14.073], [0.84, 8.941, 5.427], [6.777, 6.851, 12.25], [0.396, 1.075, 10.902], [9.026, 9.556, 15.365], [4.341, 3.697, 16.831], [6.382, 10.398, 5.881], [2.355, 1.893, 8.143], [1.198, 7.655, 11.063], [4.162, 2.301, 9.998], [4.715, 1.199, 11.074], [8.192, 1.866, 6.087], [1.126, 2.404, 11.522], [2.261, 3.598, 6.158], [1.619, 7.252, 9.552], [8.988, 4.465, 5.932], [10.259, 4.978, 11.395], [7.359, 5.37, 11.957], [4.196, 3.292, 22.965], [1.484, 8.649, 19.604], [2.907, 5.045, 23.335], [7.836, 10.301, 19.236], [1.53, 5.044, 21.866], [0.408, 10.294, 21.569], [8.188, 6.787, 21.375], [8.182, 10.289, 21.374], [6.288, 7.909, 17.136], [4.193, 10.292, 22.966], [10.253, 7.166, 16.012], [5.661, 6.793, 21.568], [5.347, 8.542, 23.386], [10.576, 4.374, 15.148], [2.934, 10.292, 21.383], [8.054, 7.65, 16.112], [6.803, 5.192, 19.728], [8.974, 4.271, 16.471], [1.546, 1.503, 19.704], [8.152, 8.541, 23.327], [9.614, 10.967, 18.685], [5.743, 3.918, 16.063], [1.53, 8.545, 21.867], [9.75, 7.916, 13.384], [2.902, 1.542, 23.337], [2.168, 10.326, 18.632], [8.091, 5.872, 17.348], [4.198, 6.792, 22.963], [9.966, 6.245, 19.262], [6.782, 5.044, 21.86], [1.979, 6.748, 17.29], [10.593, 8.545, 23.39], [5.349, 5.043, 23.388], [2.904, 8.545, 23.339], [1.808, 6.23, 14.681], [0.391, 4.062, 17.588], [9.441, 10.292, 22.958], [2.938, 6.796, 21.382], [0.411, 3.294, 21.569], [5.657, 10.294, 21.57], [3.567, 4.843, 17.654], [9.443, 3.293, 22.959], [5.366, 9.558, 16.498], [1.993, 8.085, 15.602], [5.344, 1.543, 23.39], [6.669, 2.054, 16.858], [8.151, 1.545, 23.323], [10.591, 1.543, 23.387], [10.164, 6.153, 14.214], [6.966, 8.474, 19.761], [8.154, 5.045, 23.336], [3.144, 3.488, 15.66], [6.774, 1.544, 21.858], [8.185, 3.301, 21.375], [0.347, 7.626, 18.226], [0.414, 6.795, 21.574], [10.596, 5.042, 23.389], [6.82, 1.499, 19.722], [1.528, 1.544, 21.865], [9.443, 6.791, 22.961], [7.977, 2.807, 15.468], [8.288, 5.865, 14.914], [6.777, 8.544, 21.857], [3.995, 9.873, 18.001], [1.785, 4.908, 16.376], [8.928, 8.389, 17.999], [6.956, 10.596, 17.451], [2.936, 3.29, 21.383], [8.032, 6.699, 19.24], [5.658, 3.294, 21.57], [10.634, 2.177, 18.448], [3.73, 8.932, 15.436], [7.661, 3.371, 19.575], [4.992, 2.528, 19.7], [6.496, 4.998, 14.685], [1.053, 9.468, 14.422], [1.252, 1.252, 17.182], [10.06, 10.231, 16.875], [2.865, 0.982, 14.76], [3.937, 4.276, 13.022], [4.8, 2.458, 17.798], [5.049, 6.266, 14.11], [5.64, 0.886, 15.492], [1.245, 9.246, 17.134], [7.292, 1.554, 13.369], [4.399, 6.935, 19.051]]}, "run_times": ["melt and quench of 2 cells with the learned potential PET-MAD, 64 runs (158 atoms): 1,966 to 4,964 s each on 4 vCPUs (AMD EPYC, Intel Xeon).", "r²SCAN relaxation, 126 runs (158 atoms): 101 to 1,729 s each on 16 vCPUs (AMD EPYC, Intel Xeon).", "HSE06 single point, 4 runs (158 atoms): 410 to 620 s each on 16 vCPUs (AMD EPYC)."]}